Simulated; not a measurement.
{"property": "capture of carriers at a defect's level", "host": "α-quartz SiO₂", "formula": "SiO2", "space_group": "P3_221", "defect": "Cr on a site of Si", "symbol": "Cr_Si", "level": "(-1/-2)", "series": ["Capture at the levels of Cr_Si in α-quartz SiO₂", "Capture at the (-1/-2) level of Cr_Si in α-quartz SiO₂, alone and with a neighbouring defect", "Capture at the (-1/-2) level of defects on a site of Si in α-quartz SiO₂", "Capture at the (-1/-2) level of Cr on a cation's site, in several hosts"], "method": "Every value is calculated by DFT, and not measured, in our plane-wave PAW DFT code. Each is under its method's name: the screened hybrid HSE06; DD-r²SCAN, which is r²SCAN with a share of 1/ε∞ = 0.417 of unscreened exact exchange; the middle-range hybrid HISS; or plain r²SCAN, whose gap is too narrow. The cell has 144 sites, on r²SCAN's lattice, with one mean-value k-point and smooth cutoffs centred on 510 eV (HSE06 and HISS) and 540 eV (DD-r²SCAN and r²SCAN). Each charge's start came from a search of many sites, shapes and spins in r²SCAN and HSE06. HSE06 relaxed those starts. To find two states that a downhill path joins, one charge's structure is then given the other charge and relaxed. Each method relaxed both states at those spins, and followed each along the line through the minima, with closed shells kept unpolarised. Lower electronic states were searched for at both minima's structures, and not at the other points. The points take a looser SCF tolerance than the default, which moved a test's energy by under 0.2 meV. Where the carrier leaves its orbital on the defect, the difference of the two curves is extended as a straight line. Levels have Kumagai and Oba's correction (Phys. Rev. B 89, 195205), and count from that method's own band edges. The ions beyond the cell are added, as a second vibration that a point charge displaces, to the relaxation energies, Huang–Rhys factors, light, barriers and cross-sections. Cross-sections follow Alkauskas, Yan and Van de Walle (Phys. Rev. B 90, 075202), on each method's anharmonic curves. All take HSE06's electron–phonon coupling with the bands within 26 meV of the edge, uncorrected for the cell's charge, and a point charge's Sommerfeld factor at HSE06's harmonic mean mass. That analysis is by our own code. There is no spin–orbit coupling, dispersion term, vibrational entropy or narrowing of the gap by vibrations.", "lab_check": {"result": "This kind missed most of the marks that were set before it was compared with measurements. Only its levels passed. The figures are HSE06's, mostly for Si, Ge and GaN, and no gate oxide or silicon nitride was checked.", "levels": "Passed in HSE06 and DD-r²SCAN, and missed in the other two. 55 of 57 were found, and missed by 0.13 eV on average (10% of the gap), and by up to 0.67. DD-r²SCAN's missed by 0.13, HISS's by 0.18 and r²SCAN's by 0.28. Differences within a host missed by 0.14 eV, which is 90% of their mean size, though those over 0.2 eV had the right sign in 93% of pairs. The only three in oxides (Ga₂O₃ and ZnO) were all about 0.4 eV too shallow (34 to 71% of their depth). HSE06's gaps of GaN and AlN are 8% too narrow, and the other hybrids' 5 to 16% too wide. Oxides' gaps may be further off.", "relaxation_energies": "Missed. 20 were too large by 0.17 eV on average (53% of the measured mean), as an offset and not a factor, and the other hybrids' were larger still. In GaN about 0.07 eV of that comes from how the measured ones are defined. Changes within a host were good to 28%, and those over 0.1 eV had the right sign in 96% of pairs. Ten phonon energies were 37% too low, largely as they leave out the ions beyond the cell.", "light": "Missed. All 16 energies were too low, by 0.45 eV on average (17%; DD-r²SCAN's missed by 12% and HISS's by 11%) and by up to 1.3 in ZnO, though changes over 0.2 eV within a host all had the right sign. Ten widths in GaN were within 11% on average, but their order was unreliable.", "cross_sections": "Missed badly. 30 of 44 got a value. The 16 that release under three times their relaxation energy were off by a median factor of 10, and by up to 10⁵. The other 14 were off by a median factor of about 6,000, and by up to 10¹⁰ or more, nearly all too low, as were all 7 at attractive centres.", "barriers": "Missed. The cross-sections' own had a value for only 11, which missed by 0.02 eV on average, or as much as their size. Of the 16 classical barriers on the curves, 8 were under 0.1 eV, and the rest were 0.12 to 2.3 eV. So a high barrier or a small cross-section here doesn't show that the real capture is slow."}, "known_error": "A random sample, of 69 levels of 25 defects, was repeated in HSE06 in a cell about twice as large, at one k-point. In gaps over 2 eV the levels moved by 0.3% of the gap on average, the relaxation energies by 1.5% of their mean and the barriers by 5% of theirs. In narrower gaps those were 1.3%, 7% and 27%, the last mostly in a few cases. Cross-sections typically moved under twofold, but at worst by over 10⁵ (in Ge). By the later, fuller set of those repeats, about one in nine distances between the minima, and one in seven Huang–Rhys factors, moved by 10% or more. Searching 26 crossings in all coordinates changed their barriers by about 20% of their mean, and lowered 5 by over 0.1 eV. In a small cell, VASP's HSE06 repeated 172 sums of the two relaxation energies to 0.3% of their mean in the wider gaps, and to 0.5% in the narrower. In one more it ended in another electronic state, and was 55% higher. A barrier that rests on an extended curve is rough. Searching 47 defects again, with three times the random moves, found a state that was over 0.1 eV lower at 5 of their 154 stable charges (3%), all in oxides.", "definitions": "Q is the mass-weighted distance along the straight line from the higher charge's minimum (x = 0) to the lower's (x = 1). A charge's relaxation energy is its energy at the other's structure above its own minimum. Its phonon energy is from the cell's curvature along Q about that minimum, and its Huang–Rhys factor counts the phonons in its relaxation. A barrier on the curves is the least classical energy at which the two states meet, with the carrier at its band's edge. Tunnelling or a crossing off the line can make a real activation energy far lower, and a repulsive centre's field adds to it. Marcus's is (released − λ)²/4λ, for the mean relaxation energy λ, where the two are within twofold. A capture is inverted if it releases more than the final charge's relaxation energy. Light's energies are vertical ones, between the level and that band's edge. They're given where they lie in the gap and both charges keep the carrier on the defect, and don't show that it glows. A width is at half height, for a Gaussian. It takes one vibration along the line for all those in the cell, and so is narrower than they would give wherever soft and stiff ones both take part. A cross-section is for direct capture by many phonons alone, into one final structure, and is the coefficient over √(3kT/m), with the density-of-states mass. It leaves out capture through excited or hydrogen-like states, other vibrations, Auger capture and light, so a real one can be far larger. The carrier is taken to be in its band, though many oxides trap holes by themselves. A host's atom between the sites, with an empty site beside it, has sometimes just swung aside by about 1 Å, with its bonds whole. A small v is a vacancy.", "notes_with_values_in_HSE06_unless_they_name_another_method": ["Some of these results are doubtful; see the notes after them."], "band_gap_eV": {"HSE06": 7.82, "DD-r²SCAN": 10.58, "HISS": 8.97, "r²SCAN": 6.61}, "level_above_valence_band_eV": {"HSE06": 7.28, "DD-r²SCAN": 8.88, "HISS": 7.85, "r²SCAN": 6.65}, "distance_between_the_minima_u½Å": {"HSE06": 3.3, "DD-r²SCAN": 3.45, "HISS": 3.28, "r²SCAN": 3.48}, "longest_move_of_an_atom_Å": {"HSE06": 0.35, "DD-r²SCAN": 0.36, "HISS": 0.35, "r²SCAN": 0.37}, "part_of_each_relaxation_energy_from_ions_beyond_the_cell_eV": 0.33, "states": [{"charge": -1, "net_spin_μB": 3, "structure_in_HSE06": "One Cr lies on a 4-fold site of Si, with 4 O at 1.83 to 1.85 Å.", "relaxation_energy_eV": {"HSE06": 1.5, "DD-r²SCAN": 1.63, "HISS": 1.59, "r²SCAN": 1.43}, "phonon_energy_meV": {"HSE06": 30, "DD-r²SCAN": 31, "HISS": 32, "r²SCAN": 28}, "Huang_Rhys_factor": {"HSE06": 41.0, "DD-r²SCAN": 45.0, "HISS": 42.0, "r²SCAN": 43.0}}, {"charge": -2, "net_spin_μB": 4, "structure_in_HSE06": "One Cr lies on a 4-fold site of Si, with 4 O at 1.94 to 1.98 Å.", "relaxation_energy_eV": {"HSE06": 1.44, "DD-r²SCAN": 1.56, "HISS": 1.53, "r²SCAN": 1.14}, "phonon_energy_meV": {"HSE06": 30, "DD-r²SCAN": 30, "HISS": 31, "r²SCAN": 28}, "Huang_Rhys_factor": {"HSE06": 40.0, "DD-r²SCAN": 44.0, "HISS": 42.0, "r²SCAN": 32.0}}], "electron_capture": {"reaction": "Cr_Si(-1) + e⁻ → Cr_Si(-2)", "centre": "repulsive", "energy_released_eV": {"HSE06": 0.55, "DD-r²SCAN": 1.7, "HISS": 1.12, "r²SCAN": -0.04}, "barrier_on_the_curves_eV": {"DD-r²SCAN": 0.0, "HISS": 0.03}, "Marcus's_barrier_eV": {"HSE06": 0.15, "DD-r²SCAN": 0.0, "HISS": 0.03, "r²SCAN": 0.34}, "emitted_light_eV": {"DD-r²SCAN": 0.14}, "absorbed_light_that_frees_the_carrier_eV": {"HSE06": 2.05, "DD-r²SCAN": 3.34, "HISS": 2.71, "r²SCAN": 1.4}, "doubts_on_the_cross_section": "The coupling along the line is very weak, as it is where symmetry forbids it, so other vibrations, or a band just past the edge, may carry the capture. A point charge overstates the repulsion of so heavy or weakly screened a carrier.", "direct_multiphonon_cross_section_at_300_K_cm²": {"HSE06": "under 1e-24", "DD-r²SCAN": 2.1e-23, "HISS": 7.6e-24, "r²SCAN": "under 1e-24"}, "in_HSE06": {"coupling_eV_per_u½Å": 0.0002, "coupling_taken_at": "Cr_Si(-2)", "Sommerfeld_factor_at_300_K": 3.5e-05}}, "hole_capture": {"reaction": "Cr_Si(-2) + h⁺ → Cr_Si(-1)", "centre": "attractive", "energy_released_eV": {"HSE06": 7.28, "DD-r²SCAN": 8.88, "HISS": 7.85, "r²SCAN": 6.65}, "barrier_rests_on_an_extended_curve_in": "HSE06 and r²SCAN", "barrier_on_the_curves_eV": {"HSE06": "over 2.5", "DD-r²SCAN": "over 2.5", "HISS": "over 2.5", "r²SCAN": "over 2.5"}, "Marcus's_barrier_eV": {"HSE06": "over 2.5", "DD-r²SCAN": "over 2.5", "HISS": "over 2.5", "r²SCAN": "over 2.5"}, "emitted_light_eV": {"HSE06": 5.77, "DD-r²SCAN": 7.24, "HISS": 6.26, "r²SCAN": 5.21}, "its_width_at_0_K_eV": {"HSE06": 0.65, "DD-r²SCAN": 0.66, "HISS": 0.66, "r²SCAN": 0.63}, "absorbed_light_that_frees_the_carrier_eV": {"DD-r²SCAN": 10.44}, "doubts_on_the_cross_section": "In HSE06 the capture releases over three times its relaxation energy, where one vibration gives far too little, and other routes usually take over. An attractive centre often captures much faster through its hydrogen-like states.", "direct_multiphonon_cross_section_at_300_K_cm²": {"HSE06": "under 1e-24", "DD-r²SCAN": "under 1e-24", "HISS": "under 1e-24", "r²SCAN": "under 1e-24"}, "in_HSE06": {"coupling_eV_per_u½Å": 0.013, "coupling_taken_at": "Cr_Si(-1)", "Sommerfeld_factor_at_300_K": 130.0}}, "agreement_between_methods": {"the_level_lies": {"in the gap's upper half": "HSE06, DD-r²SCAN and HISS", "outside the gap": "r²SCAN"}, "the_lower_barrier_on_the_curves_is": {"the electron's": "HSE06, DD-r²SCAN, HISS and r²SCAN"}, "the_electron's_capture_is": {"not inverted": "HSE06, HISS and r²SCAN", "inverted": "DD-r²SCAN"}, "the_hole's_capture_is": {"inverted": "HSE06, DD-r²SCAN, HISS and r²SCAN"}, "range_of_λ_among_the_hybrids_as_percent_of_its_mean": 8}, "atoms_in_HSE06": {"orbital_that_takes_the_carrier": "By Löwdin's projections at x = 0.5 and one k-point, which can make like atoms differ, it has 80% on Cr1 (mostly d), 8% on O2 (mostly p) and 8% on O1 (mostly p), and 0% on the half of the atoms that is furthest from the defect.", "bonds_and_near_distances_that_change_most_Å_from_-1_to_-2": ["O2–Cr1 1.829 → 1.979", "O1–Cr1 1.829 → 1.978", "O4–Cr1 1.851 → 1.943", "O3–Cr1 1.851 → 1.943", "Si2–O1 1.578 → 1.552", "O2–Si1 1.578 → 1.552"], "columns": "atom | place at x = 0, in Å from the defect's middle | move to x = 1, in Å | moments at x = 0 and 1, in μB | Bader charges likewise", "nearest_atoms": ["Cr1 | 0.00 0.00 0.00 | -0.01 0.02 0.00 | 2.68 3.62 | 1.95 1.50", "O1 | -1.04 0.65 -1.36 | 0.07 -0.16 -0.31 | 0.06 0.07 | -1.49 -1.59", "O2 | -0.05 1.22 1.36 | 0.10 -0.14 0.31 | 0.06 0.07 | -1.49 -1.59", "O3 | -1.01 -1.46 0.54 | -0.17 0.00 -0.06 | 0.07 0.07 | -1.53 -1.59", "O4 | 1.77 0.14 -0.54 | 0.09 0.16 0.06 | 0.07 0.07 | -1.53 -1.59", "Si1 | 0.88 2.40 1.85 | 0.02 -0.05 0.09 | 0.01 0.02 | 3.34 3.32", "Si2 | -2.52 0.43 -1.85 | 0.03 -0.04 -0.09 | 0.01 0.02 | 3.34 3.32"]}, "curves_in_HSE06": {"columns": "x | Q in u½Å | the cell's energy in eV above its own minimum, of Cr_Si(-1) | of Cr_Si(-2). Brackets mark a point that the curve leaves out, as one charge's electrons are changing their state there or before it, and a dash one that wasn't obtained.", "points": ["-1.46 | -4.80 | 2.631 | –", "-1.08 | -3.56 | 1.409 | –", "-0.71 | -2.33 | 0.601 | –", "-0.34 | -1.13 | 0.140 | (1.817)", "0.00 | 0.00 | 0.000 | 1.104", "0.25 | 0.82 | 0.074 | 0.630", "0.50 | 1.65 | 0.297 | 0.283", "0.75 | 2.47 | 0.665 | 0.071", "1.00 | 3.30 | 1.173 | 0.000", "1.35 | 4.45 | 2.109 | 0.141", "1.72 | 5.69 | 3.377 | 0.599", "2.11 | 6.95 | 4.949 | 1.400", "2.51 | 8.28 | (6.785) | 2.603"]}, "host_crystal": {"primitive_cell_Å": ["4.9192 0.0000 0.0000", "-2.4596 4.2602 0.0000", "0.0000 0.0000 5.4160"], "supercell_matrix": [[-2, 1, 0], [-2, -3, 0], [2, 1, 2]], "nearest_image_Å": 13, "means_over_directions_in_r²SCAN": {"optical_permittivity": 2.4, "static_permittivity": 4.5, "mean_longitudinal_optical_phonon_meV": 124}, "masses_of_one_band_and_valley_in_HSE06": {"electron": {"density_of_states": 0.49, "harmonic_mean": 0.49}, "hole": {"density_of_states": 4.2, "harmonic_mean": 3.0}}}, "notes_on_the_results": {"notes_with_values_in_HSE06_unless_they_name_another_method": ["This Cr_Si(-2) lies 0.05 eV above the lowest that was found at that charge. The level between the two charges' lowest states is at 7.23 eV from the valence band's edge.", "When the lowest Cr_Si(-2) was given a hole, it relaxed to a state 0.11 eV above the lowest Cr_Si(-1).", "In r²SCAN the level lies outside the gap, so one of the two charges would give up its carrier to a band.", "In r²SCAN the relaxation energy of Cr_Si(-2) is from a calculated point that the curves leave out, where the carrier has partly spread. The extended curve passes above it, at 1.36 eV, since the spreading lowers that point and the extension can overshoot.", "A level that involves a strongly relaxed state can depend on the cell. "]}, "run_times": ["HSE06 relaxation and search for lower electronic states in our DFT code, 4 runs (144 atoms): 25 to 38 s each on one H200.", "HSE06 in our DFT code: both charges' relaxations, the points of both curves, and the searches for lower electronic states (144 atoms): 180 s on one H200.", "HSE06 relaxation of the perfect supercell, and band edges in the primitive cell, in our DFT code (144 atoms): 15 s on one H200.", "HSE06 electron–phonon couplings with the band edges in our DFT code (144 atoms): 129 s on one H200.", "DD-r²SCAN in our DFT code: both charges' relaxations, the points of both curves, and the searches for lower electronic states (144 atoms): 324 s on one H200.", "DD-r²SCAN relaxation of the perfect supercell, and band edges in the primitive cell, in our DFT code (144 atoms): 14 s on one H200.", "HISS in our DFT code: both charges' relaxations, the points of both curves, and the searches for lower electronic states (144 atoms): 231 s on one H200.", "HISS relaxation of the perfect supercell, and band edges in the primitive cell, in our DFT code (144 atoms): 24 s on one H200.", "r²SCAN in our DFT code: both charges' relaxations, the points of both curves, and the searches for lower electronic states (144 atoms): 566 s on 32 vCPUs (AMD EPYC).", "r²SCAN relaxation of the perfect supercell, and band edges in the primitive cell, in our DFT code (144 atoms): 10 s on 32 vCPUs (AMD EPYC)."]}